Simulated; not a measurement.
{"formula": "C12H12CuN2O8", "space_group": "P-1", "property": "electric field gradients and quadrupole couplings", "method": {"name": "r²SCAN+rVV10", "program": "dft", "known_error": "In our tests on 74 crystals, none a known magnet or with a U, 83 quadrupole couplings lay typically 10% from the measured ones, but small ones can be far off, and in four salts with nearly degenerate d orbitals Fe's Mössbauer splittings were mostly 1.6 to 3 times too large."}, "notes": ["The gradients are for atoms at rest. Vzz is the tensor's principal value of largest size. A coupling is the size of eQVzz/h, for the isotope's tabulated quadrupole moment Q (Stone, IAEA, INDC(NDS)-0833, 2021). A site's number counts its element's sites in the structure's order.", "The gradients are those of the magnetic state, whose order, uneven filling of the orbitals or slight distortion can give a site a gradient or an asymmetry that the structure's symmetry forbids. Where it makes a site's atoms differ, the largest is given. An NQR line leaves out the hyperfine field of that order, which would split it.", "Our tests had no ²H, and no ¹⁴N in a molecule. Where water or a CH₃, NH₃ or NH₄ group turns, a measured coupling is an average, and can be far smaller.", "The remaining notes are on the crystal's structure and ground state.", "r²SCAN binds monovalent Cu in oxides too weakly against divalent Cu and the metal, by about 0.1 eV for each Cu atom in our test against measurement. So it makes Cu₂O unstable against CuO and Cu, though the real one is stable.", "Without a U, the gap in r²SCAN+rVV10 of a compound with moments on an open d shell can be several times too narrow.", "r²SCAN+rVV10 can choose the wrong magnetic order, or give one to a crystal that really has none."], "caution": "Some of these results are doubtful; see the notes after them.", "values": {"sites": {"N": {"Vzz_1e21_V_per_m2": -4.83, "asymmetry": 0.55, "isotope": "14N", "quadrupole_coupling_size_MHz": 2.39, "highest_NQR_line_MHz": 2.12}, "H1": {"Vzz_1e21_V_per_m2": 3.78, "asymmetry": 0.12, "isotope": "2H", "quadrupole_coupling_size_MHz": 0.261, "highest_NQR_line_MHz": 0.204}, "H2": {"Vzz_1e21_V_per_m2": 3.59, "asymmetry": 0.12, "isotope": "2H", "quadrupole_coupling_size_MHz": 0.248, "highest_NQR_line_MHz": 0.194}, "H3": {"Vzz_1e21_V_per_m2": 2.85, "asymmetry": 0.04, "isotope": "2H", "quadrupole_coupling_size_MHz": 0.197, "highest_NQR_line_MHz": 0.15}, "H4": {"Vzz_1e21_V_per_m2": 2.77, "asymmetry": 0.06, "isotope": "2H", "quadrupole_coupling_size_MHz": 0.192, "highest_NQR_line_MHz": 0.146}, "H5": {"Vzz_1e21_V_per_m2": 2.89, "asymmetry": 0.17, "isotope": "2H", "quadrupole_coupling_size_MHz": 0.199, "highest_NQR_line_MHz": 0.158}, "H6": {"Vzz_1e21_V_per_m2": 2.95, "asymmetry": 0.06, "isotope": "2H", "quadrupole_coupling_size_MHz": 0.204, "highest_NQR_line_MHz": 0.156}, "Cu": {"Vzz_1e21_V_per_m2": -15.1, "asymmetry": 0.22, "Vzz_axis": "at 90° to its shortest bond (to O)", "isotope": "63Cu", "quadrupole_coupling_size_MHz": 80.4, "highest_NQR_line_MHz": 40.5}, "C1": {"Vzz_1e21_V_per_m2": 2.55, "asymmetry": 0.47}, "C2": {"Vzz_1e21_V_per_m2": 3.93, "asymmetry": 0.06}, "C3": {"Vzz_1e21_V_per_m2": -2.82, "asymmetry": 0.39}, "C4": {"Vzz_1e21_V_per_m2": -2.37, "asymmetry": 0.74}, "C5": {"Vzz_1e21_V_per_m2": 2.6, "asymmetry": 0.06}, "C6": {"Vzz_1e21_V_per_m2": 3.48, "asymmetry": 0.51}, "O1": {"Vzz_1e21_V_per_m2": -13.3, "asymmetry": 0.85, "isotope": "17O", "quadrupole_coupling_size_MHz": 8.22, "highest_NQR_line_MHz": 2.23}, "O2": {"Vzz_1e21_V_per_m2": 10.8, "asymmetry": 0.56, "isotope": "17O", "quadrupole_coupling_size_MHz": 6.66, "highest_NQR_line_MHz": 1.9}, "O3": {"Vzz_1e21_V_per_m2": -12.5, "asymmetry": 0.47, "isotope": "17O", "quadrupole_coupling_size_MHz": 7.74, "highest_NQR_line_MHz": 2.23}, "O4": {"Vzz_1e21_V_per_m2": 14.6, "asymmetry": 0.47, "isotope": "17O", "quadrupole_coupling_size_MHz": 9.05, "highest_NQR_line_MHz": 2.61}}}, "structure": {"cell": {"a": 5.96, "b": 7.016, "c": 8.397, "alpha": 100.79, "beta": 91.75, "gamma": 111.92}, "sites": [["N", "2i", 0.0187, 0.1179, 0.8019], ["H", "2i", 0.1005, 0.4219, 0.1481], ["H", "2i", 0.1691, 0.6732, 0.9147], ["H", "2i", 0.1532, 0.3976, 0.4428], ["H", "2i", 0.2658, 0.8372, 0.5312], ["H", "2i", 0.399, 0.0965, 0.2007], ["H", "2i", 0.4948, 0.448, 0.6564], ["Cu", "1a", 0, 0, 0], ["C", "2i", 0.1156, 0.8088, 0.442], ["C", "2i", 0.1193, 0.3204, 0.545], ["C", "2i", 0.1605, 0.9105, 0.3106], ["C", "2i", 0.2493, 0.2442, 0.7873], ["C", "2i", 0.3075, 0.3481, 0.6614], ["C", "2i", 0.4353, 0.2617, 0.919], ["O", "2i", 0.0506, 0.6921, 0.8426], ["O", "2i", 0.3506, 0.1561, 0.0284], ["O", "2i", 0.3465, 0.6297, 0.08], ["O", "2i", 0.3861, 0.0399, 0.3014]], "relaxed_in": "r²SCAN+rVV10", "starting_structure": "a measured one from the Crystallography Open Database"}, "ground_state": {"method": "r²SCAN+rVV10", "program": "dft", "energy_above_hull_meV_per_atom": 163, "magnetic_order": "ferromagnetic", "kind_of_order_is_decided_in_this_method": false}, "notes_on_the_results": {"notes": ["By Löwdin's projections, Cu's d orbitals hold 9.28 electrons, and dxy + dx²−y² − (dxz + dyz)/2 − dz² is −0.61, with z along the axis of Vzz. These counts move charge from anions to cations, so they compare only between sites with like neighbours, and to about 0.03 electron. A positive imbalance makes Vzz more positive, but uneven p orbitals, which aren't counted, often outweigh it.", "Where the asymmetry is near 1, Vzz's sign and axis say little.", "The remaining notes are on the crystal's structure and ground state.", "Its volume ends 7% smaller than in the measured structure from which it began. The calculation leaves out thermal and zero-point expansion.", "The magnetic order is undecided, since the lowest states are too close to rank with confidence."]}, "run_times": {"this_property": ["r²SCAN+rVV10 single point with electric field gradients (35 atoms, 144 k-points, spin-polarised): 64 s on 16 vCPUs (AMD EPYC).", "r²SCAN+rVV10 single point (35 atoms, 144 k-points, spin-polarised): 69 s on 16 vCPUs (AMD EPYC).", "Together these used 35 vCPU-minutes."]}}